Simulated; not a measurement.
{"formula": "C4H12AgNS5", "space_group": "Cc", "property": "effective masses", "method": {"name": "r²SCAN+rVV10 without spin–orbit coupling or phonons, as the bare bands' conductivity masses, averaged over each edge's carriers at 300 K", "program": "The DFT code and BoltzTraP2 26.3.1", "known_error": "In our tests against HSE06 with spin–orbit coupling, r²SCAN's mean masses were 8% off for the electrons of 12 semiconductors and 13% off for the holes of nine, which were mostly too light."}, "notes": ["A carrier's mass is the harmonic mean over directions.", "The distance to the next band is the least at one k-point, among the states within 0.1 eV of the edge.", "Values are capped at 50 mₑ. A heavier mass is only rough, and the interpolation's noise can make it far too light.", "Coordinates of k are in the reciprocal axes of the conventional cell.", "The remaining notes are on the crystal's structure and ground state.", "r²SCAN+rVV10 puts Cu's and Ag's filled d levels too high, so such a compound's gap is typically 0.6 to 1.1 eV too narrow, and can close."], "structure": {"cell": {"a": 10.742, "b": 18.007, "c": 7.054, "beta": 124.45}, "sites": [["Ag", "4a", -0.0143, 0.0195, -0.0062], ["C", "4a", 0.0168, 0.3137, 0.0342], ["C", "4a", 0.0463, 0.3159, 0.7156], ["C", "4a", 0.0718, 0.4304, 0.9204], ["C", "4a", 0.2645, 0.3338, 0.1085], ["N", "4a", 0.0997, 0.3487, 0.9444], ["H", "4a", 0.0375, 0.2541, 0.0479], ["H", "4a", 0.06, 0.3373, 0.203], ["H", "4a", 0.0665, 0.2563, 0.738], ["H", "4a", 0.1166, 0.4531, 0.0905], ["H", "4a", 0.1107, 0.3413, 0.6565], ["H", "4a", 0.1319, 0.4542, 0.8517], ["H", "4a", 0.2807, 0.2739, 0.1137], ["H", "4a", 0.3005, 0.355, 0.2769], ["H", "4a", 0.3253, 0.3616, 0.0474], ["H", "4a", 0.3971, 0.174, 0.4148], ["H", "4a", 0.4264, 0.172, 0.0975], ["H", "4a", 0.4505, 0.0603, 0.3049], ["S", "4a", 0.1546, 0.1195, 0.9929], ["S", "4a", 0.178, 0.1482, 0.5345], ["S", "4a", 0.2043, 0.0729, 0.7775], ["S", "4a", 0.3445, 0.4311, 0.6547], ["S", "4a", 0.4501, 0.3314, 0.8072]], "relaxed_in": "r²SCAN+rVV10", "starting_structure": "a calculated one from the Materials Project"}, "values": {"electron_mass_mₑ": 2.2, "electron_masses_by_direction_mₑ": {"along c": 0.76, "along b": 25, "normal to the bc plane": 40}, "electron_density_of_states_mass_mₑ": 5.1, "effective_density_of_conduction_states_at_300_K_per_cm3": 2.9e+20, "conduction_bottom_at": "Γ", "distance_to_the_next_conduction_band_eV": 0.03, "hole_mass_mₑ": 2.3, "hole_masses_by_direction_mₑ": {"along c": 0.79, "normal to the bc plane": "over 50", "along b": "over 50"}, "hole_density_of_states_mass_mₑ": 6.3, "effective_density_of_valence_states_at_300_K_per_cm3": 3.9e+20, "valence_top_at": "zone-boundary point k = (0.5, 0.5, 0)", "distance_to_the_next_valence_band_eV": 0.4}, "ground_state": {"method": "r²SCAN+rVV10", "program": "dft", "energy_above_hull_meV_per_atom": 89, "magnetic_order": "none"}, "notes_on_the_results": {"notes": ["The valence band comes within 0.02 eV of its top at Γ too.", "Holes, whose edge lies at the zone-boundary point k = (0.5, 0.5, 0): 0.79 mₑ along c, 110 normal to the bc plane and 140 along b, with a harmonic mean of 2.33. Their band comes within 0.02 eV of that edge at Γ, where the gap counts as direct. Their density-of-states mass, with all bands and valleys, is 6.27 mₑ. At the edge's own wavevector, the next band lies 0.52 eV lower. Among the states within 0.1 eV of the edge, that vertical distance falls to about 0.40 eV."]}, "run_times": {"this_property": ["r²SCAN+rVV10 single point with band energies, 6 runs (46 atoms, 24 k-points): from 13 s (bands at 2 k-points) to 92 s (bands at 190 k-points) on 16 vCPUs (AMD EPYC), summing to 5.9 min.", "BoltzTraP2, band interpolation and Boltzmann transport (46 atoms, 6 bands, 458 irreducible k-points): 5 s on 4 vCPUs (AMD EPYC).", "Together these used 95 vCPU-minutes."]}}